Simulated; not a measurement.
{"property": "core-level binding energies and their shifts (XPS)", "surface": "bare Ni(111)", "species": "MoO2Cl2 (dichlorodioxomolybdenum), after a reaction on the surface. It is split into ClMoO2 (bonded to the surface's Ni) and Cl (bonded to the surface's Ni). Within the adsorbate 1 Mo–Cl bond opened.", "structure_from": "r²SCAN+rVV10 in our DFT code relaxed it, after a search with a learned potential. That search was for the whole adsorbate and met this product on the way, so other products may lie lower, and the barrier to it wasn't calculated. In that functional it lies at -3.05 eV from the clean slab and the free adsorbate.", "series": ["Core levels of the products of the adsorption of compounds of Mo on bare Ni(111), changing the ligands", "Core levels of the products of the adsorption of MoO2Cl2 on the close-packed faces of bare metals, changing the metal"], "slab": "The slab was cut from the bulk crystal, with 4 atomic layers. The lowest 2 are held at the bulk's places. Here its cell has 64 Ni, Mo, 2 O and 2 Cl in all, on 0.83 nm², which makes 1.20 of the added species per nm².", "definition": "A binding energy is the energy that takes one electron out of that atom's core shell, with the other electrons relaxed and the nuclei held, as in the main line of an X-ray photoelectron spectrum (XPS). It counts from the Fermi level. For a shift from a gas, the clean face's work function is added. A shift is this line less the other, so that a positive one is a higher binding energy. Its initial-state part is the change in the depth of the shell's Kohn–Sham level without a hole, and its final-state part is the rest, which is negative where the hole is better screened. Satellites, multiplets and vibrations are left out.", "method": "Plane-wave PAW DFT in VASP 6.6.1, in r²SCAN, RPBE and PBEsol, all on that one structure, with a cutoff of 450 eV, real-space projectors, Gaussian smearing of 0.15 eV, a shifted 3×3 mesh, and the Coulomb kernel cut off across the vacuum. The PAW files are Ni, Mo_sv, O and Cl_GW. Each energy is the difference of two self-consistent total energies, with and without the hole (ΔSCF). The hole is spherical and has no spin, and the rest of the core is frozen. The runs are spin-polarised, with a free moment. The electron goes to the Fermi level. Our own classical correction, for a charge and its mirror image with the calculated dipole, takes out the repulsion of the hole's periodic images. Charges are Bader's, from critic2, and count the hole's own. They're only a rough guide to a shift, since a hole makes its atom's basin swell, and the border between two atoms of one element moves easily. So a species' gain of Bader electrons overstates what the hole draws from the slab, most of all where its atom is bonded to the surface. A bond here is a distance within about 0.4 Å of the sum of two covalent radii.", "scale": "The calculation gives only differences, so each functional is made to match one measured line of each element, which no shift depends on: Mo 3d5/2 at 227.9 eV from the Fermi level in molybdenum (as given by the X-Ray Data Booklet); Cl 2p3/2 at 207.39 eV in HCl gas (as given by Beach, 1985); O 1s at 539.9 eV in H2O gas (as given by Ozaki et al., 2016); Ni 2p3/2 at 852.8 eV from the Fermi level in NiAl (as given by Hsu et al., 1988).", "known_errors": "Our lab check was on faces of metals, clean and with atoms or small molecules. r²SCAN missed 19 measured shifts of the substrate's own top atoms by 0.07 eV on average, or 20% of their mean size (RPBE by 0.06 eV and PBEsol by 0.06 eV), and by 0.1 at most, and had the right sign in 15 of the 15 of 0.2 eV or more. It missed 34 binding energies by 0.20 eV on average, or 0.05% (RPBE by 0.26 eV and PBEsol by 0.27 eV), and by 0.7 at most. In a change of those from one species or surface to another it missed by 0.29 eV, or 23% of the changes' mean size. That met our own marks. It had no case like this one, with such a species on this sort of substrate, so these values' errors may be larger. A transition metal's own line in a compound is less sure: r²SCAN missed 6 measured shifts of Ti, Cr, Fe and Co between gases by 0.45 eV on average, or 18% (HSE06 by 0.30 eV). The scale of Mo and Ni is set in a metallic crystal, and carries over to other materials less well. On such scales r²SCAN's binding energies of gases were off from measurements by -0.1 to +0.1 eV for Sn, -1.2 to -0.3 eV for Ti, -1.1 to -0.3 eV for Cr, +0.3 to +0.4 eV for Fe and +0.2 to +0.9 eV for Co (at most 0.3%), and no other element was tested. A distance between such a line and another element's has that error too, and shifts between like compounds should be surer. On the molecules by which we chose the PAW files, r²SCAN's shifts differed on average from those of all-electron PySCF, whose whole core relaxes, by 0.17 eV for Mo (3%; 4 molecules; 0.04 eV in the final-state part alone), 0.09 eV for Cl (3%; 7 molecules; 0.03 eV in the final-state part alone), 0.03 eV for O (2%; 8 molecules; 0.05 eV in the final-state part alone) and 0.08 eV for Ni (8%; 3 molecules; 0.23 eV in the final-state part alone). In tests on Al, Cu or Ru, a line moved by 0.02 eV on average and 0.07 at most with the holes twice as far apart, at the same coverage (6 holes, in PBEsol); by 0.01 eV on average and 0.02 at most with a finer k-mesh (6 holes, in PBEsol); by 0.04 eV on average and 0.14 at most with a cutoff of 600 eV and exact projectors (6 holes, in r²SCAN). At the top of a tall species the holes' distance moved one by 0.11 eV. No thicker slab of a metal was tested. No shift of a surface species from a free molecule was checked against measurements, and such a one also has the error of the face's vacuum level. The lines are for this coverage, and include the field of the species in the other cells. In three PBEsol tests outside metals, a quarter of the coverage moved a line by 0.14 to 0.37 eV, or 14 to 27% of the species' change to the vacuum level. A line also depends on its structure: bonds 0.02 Å shorter moved one molecule's Hf 4f by 0.22 eV.", "substrate": {"about": "Its own lines are of a hole in a supercell of 27 atoms of the bulk crystal, at the slab's calculated lattice. The scales' crystals have lattices of their own, so even a pure metal's line can differ a little from the one that sets its scale.", "binding_energy_eV": {"Ni 2p3/2": {"r²SCAN": 852.14, "RPBE": 852.08, "PBEsol": 852.1}}, "clean_face's_work_function_eV": {"r²SCAN": 4.94, "RPBE": 4.91, "PBEsol": 5.32}, "work_function_with_the_species_in_r²SCAN_eV": 5.19}, "lines": [{"line": "Mo 3d5/2", "atom": "Mo1", "which_is": "Mo in ClMoO2, bonded to 2 O and Cl, and to Ni of the surface", "atoms_like_it_with_itself": 1, "bond_lengths_ang": {"O": [1.75, 1.8], "Cl": [2.27], "surface Ni": [2.24]}, "height_over_the_clean_face's_outermost_heavy_atom_ang": 2.0, "binding_energy_eV": {"r²SCAN": 229.42, "RPBE": 229.3, "PBEsol": 229.27}, "shifts": [{"from": "free MoO2Cl2's Mo bonded to 2 O and 2 Cl", "eV": {"r²SCAN": -5.26, "RPBE": -4.95, "PBEsol": -4.55}, "initial-state_part_in_r²SCAN_eV": -1.25, "final-state_part_in_r²SCAN_eV": -4.01}], "in_r²SCAN": {"bader_charge_without_and_with_the_hole_e": [1.88, 1.44], "species'_gain_of_bader_electrons_with_the_hole": 1.21, "moment_without_and_with_the_hole_muB": [0.02, 0.83], "correction_for_the_hole's_images_already_included_eV": 0.0}}, {"line": "Cl 2p3/2", "atom": "Cl2", "which_is": "Cl, bonded to 3 Ni of the surface", "atoms_like_it_with_itself": 1, "bond_lengths_ang": {"surface Ni": [2.28, 2.29, 2.31]}, "height_over_the_clean_face's_outermost_heavy_atom_ang": 1.8, "binding_energy_eV": {"r²SCAN": 198.61, "RPBE": 198.6, "PBEsol": 198.61}, "shifts": [{"from": "free MoO2Cl2's Cl bonded to Mo", "eV": {"r²SCAN": -3.0, "RPBE": -2.92, "PBEsol": -2.64}, "initial-state_part_in_r²SCAN_eV": -0.08, "final-state_part_in_r²SCAN_eV": -2.92}], "in_r²SCAN": {"bader_charge_without_and_with_the_hole_e": [-0.49, -0.03], "species'_gain_of_bader_electrons_with_the_hole": 0.61, "correction_for_the_hole's_images_already_included_eV": -0.01}}, {"line": "O 1s", "atom": "O3", "which_is": "O in ClMoO2, bonded to Mo, and to 2 Ni of the surface", "atoms_like_it_with_itself": 1, "bond_lengths_ang": {"Mo": [1.8], "surface Ni": [2.03, 2.18]}, "height_over_the_clean_face's_outermost_heavy_atom_ang": 1.8, "binding_energy_eV": {"r²SCAN": 530.26, "RPBE": 530.32, "PBEsol": 530.5}, "shifts": [{"from": "free MoO2Cl2's O bonded to Mo", "eV": {"r²SCAN": -3.2, "RPBE": -3.02, "PBEsol": -2.65}, "initial-state_part_in_r²SCAN_eV": -0.15, "final-state_part_in_r²SCAN_eV": -3.05}], "in_r²SCAN": {"bader_charge_without_and_with_the_hole_e": [-0.96, -0.69], "species'_gain_of_bader_electrons_with_the_hole": 0.84, "correction_for_the_hole's_images_already_included_eV": 0.0}}, {"line": "O 1s", "atom": "O4", "which_is": "O in ClMoO2, bonded to Mo, and to Ni of the surface", "atoms_like_it_with_itself": 1, "bond_lengths_ang": {"Mo": [1.75], "surface Ni": [1.99]}, "height_over_the_clean_face's_outermost_heavy_atom_ang": 2.1, "binding_energy_eV": {"r²SCAN": 530.06, "RPBE": 530.07, "PBEsol": 530.23}, "shifts": [{"from": "free MoO2Cl2's O bonded to Mo", "eV": {"r²SCAN": -3.4, "RPBE": -3.27, "PBEsol": -2.91}, "initial-state_part_in_r²SCAN_eV": -0.4, "final-state_part_in_r²SCAN_eV": -3.0}], "in_r²SCAN": {"bader_charge_without_and_with_the_hole_e": [-0.89, -0.65], "species'_gain_of_bader_electrons_with_the_hole": 0.88, "correction_for_the_hole's_images_already_included_eV": 0.0}}, {"line": "Cl 2p3/2", "atom": "Cl5", "which_is": "Cl in ClMoO2, bonded to Mo", "atoms_like_it_with_itself": 1, "bond_lengths_ang": {"Mo": [2.27]}, "height_over_the_clean_face's_outermost_heavy_atom_ang": 3.5, "binding_energy_eV": {"r²SCAN": 198.47, "RPBE": 198.48, "PBEsol": 198.46}, "shifts": [{"from": "free MoO2Cl2's Cl bonded to Mo", "eV": {"r²SCAN": -3.13, "RPBE": -3.04, "PBEsol": -2.78}, "initial-state_part_in_r²SCAN_eV": -0.69, "final-state_part_in_r²SCAN_eV": -2.44}], "in_r²SCAN": {"bader_charge_without_and_with_the_hole_e": [-0.52, 0.03], "species'_gain_of_bader_electrons_with_the_hole": 0.78, "correction_for_the_hole's_images_already_included_eV": -0.08}}, {"line": "Ni 2p3/2", "atom": "Ni6", "which_is": "surface Ni bonded to 9 Ni, and to Cl of the species", "atoms_like_it_with_itself": 3, "bond_lengths_ang": {"Ni": "2.41 to 2.51", "species Cl": [2.28]}, "height_over_the_clean_face's_outermost_heavy_atom_ang": 0.0, "doubt": "The atom has a moment, so its measured line is split by the hole's spin, and this is only about the mean of those parts.", "binding_energy_eV": {"r²SCAN": 851.93, "RPBE": 851.84, "PBEsol": 851.87}, "shifts": [{"from": "the substrate's own line", "eV": {"r²SCAN": -0.22, "RPBE": -0.23, "PBEsol": -0.24}, "initial-state_part_in_r²SCAN_eV": -0.3, "final-state_part_in_r²SCAN_eV": 0.08}], "in_r²SCAN": {"bader_charge_without_and_with_the_hole_e": [0.12, 0.25], "moment_without_and_with_the_hole_muB": [0.75, -0.04], "range_of_the_like_atoms'_initial-state_shifts_from_this_one_eV": [-0.04, 0.03], "correction_for_the_hole's_images_already_included_eV": 0.0}}, {"line": "Ni 2p3/2", "atom": "Ni7", "which_is": "surface Ni bonded to 9 Ni, and to O of the species", "atoms_like_it_with_itself": 3, "bond_lengths_ang": {"Ni": "2.42 to 2.60", "species O": [2.03]}, "height_over_the_clean_face's_outermost_heavy_atom_ang": 0.0, "doubt": "The atom has a moment, so its measured line is split by the hole's spin, and this is only about the mean of those parts.", "binding_energy_eV": {"r²SCAN": 851.98, "RPBE": 851.91, "PBEsol": 851.93}, "shifts": [{"from": "the substrate's own line", "eV": {"r²SCAN": -0.16, "RPBE": -0.17, "PBEsol": -0.17}, "initial-state_part_in_r²SCAN_eV": -0.24, "final-state_part_in_r²SCAN_eV": 0.08}], "in_r²SCAN": {"bader_charge_without_and_with_the_hole_e": [0.12, 0.26], "moment_without_and_with_the_hole_muB": [0.68, -0.04], "range_of_the_like_atoms'_initial-state_shifts_from_this_one_eV": [-0.01, 0.12], "correction_for_the_hole's_images_already_included_eV": 0.0}}, {"line": "Ni 2p3/2", "atom": "Ni8", "which_is": "surface Ni bonded to 9 Ni, and to Mo of the species", "atoms_like_it_with_itself": 1, "bond_lengths_ang": {"Ni": "2.35 to 2.60", "species Mo": [2.24]}, "height_over_the_clean_face's_outermost_heavy_atom_ang": -0.1, "doubt": "The atom has a moment, so its measured line is split by the hole's spin, and this is only about the mean of those parts.", "binding_energy_eV": {"r²SCAN": 852.8, "RPBE": 852.69, "PBEsol": 852.68}, "shifts": [{"from": "the substrate's own line", "eV": {"r²SCAN": 0.66, "RPBE": 0.62, "PBEsol": 0.58}, "initial-state_part_in_r²SCAN_eV": 0.16, "final-state_part_in_r²SCAN_eV": 0.5}], "in_r²SCAN": {"bader_charge_without_and_with_the_hole_e": [-0.27, -0.07], "moment_without_and_with_the_hole_muB": [0.35, -0.01], "correction_for_the_hole's_images_already_included_eV": 0.0}}], "agreement_of_the_functionals": {"shifts_whose_sign_they_agree_on": 8, "shifts_whose_sign_they_disagree_on": 0, "their_mean_span": "0.32 eV, or 14% of the shifts' mean size"}, "clean_face's_top_atoms'_binding_energies_in_r²SCAN_eV": ["Ni bonded to 9 Ni, 0.0 Å deep: 851.83", "Ni bonded to 12 Ni, 2.0 Å deep: 852.06"], "structure": {"about": "In Å, with z along the outward normal. The atoms with lines are numbered, and the rest of the species and the slab's nearest atoms follow.", "cell_ang": [[9.801, 0.0, 0.0], [-4.901, 8.488, 0.0], [0.0, 0.0, 20.0]], "atoms": ["Mo1 0.00 0.00 0.00", "Cl2 3.16 -2.67 -0.15", "O3 -1.37 1.15 -0.22", "O4 -0.56 -1.65 0.15", "Cl5 1.59 0.66 1.48", "Ni6 3.16 -4.09 -1.94", "Ni7 -1.79 0.22 -1.97", "Ni8 0.80 0.20 -2.08", "Ni -0.54 -1.94 -1.82", "Ni -0.52 2.29 -1.88", "Ni 1.93 -1.93 -1.93", "Ni 4.42 -1.92 -1.94", "Ni 1.94 0.91 -4.01", "Ni 0.71 -1.25 -3.95", "Ni 3.19 0.24 -2.00", "Ni 3.16 -5.45 -3.93", "Ni 1.94 2.32 -1.97", "Ni -4.21 0.20 -2.00", "Ni -1.75 -1.20 -3.93", "Ni -2.98 0.90 -3.98", "Ni -0.52 0.90 -3.98", "Ni 1.88 -6.16 -2.00", "Ni 4.37 -3.34 -3.96", "Ni -2.99 -1.94 -1.99", "Ni 1.93 -3.34 -3.96", "Ni 5.63 -4.08 -1.98", "Ni 0.67 -4.08 -1.99", "Ni 3.14 -1.22 -3.96", "Ni 5.57 -5.47 -3.92", "Ni 8.05 -4.06 -1.98", "Ni -4.22 -1.23 -3.94", "Ni 0.70 -5.46 -3.96"]}, "run_times": ["the ground state of a slab in VASP, in PBEsol and then RPBE and then r²SCAN (69 atoms): 5,949 s on 16 vCPUs (Intel Xeon).", "a core hole of a slab in VASP, in PBEsol and then RPBE and then r²SCAN, 8 runs (69 atoms): 5,313 to 7,713 s each on 16 vCPUs (AMD EPYC, Intel Xeon)."]}